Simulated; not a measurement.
{"formula": "Hf2Ru5ZnB2", "space_group": "P4/mbm", "property": "relaxed structure and formation energy", "method": {"name": "r²SCAN", "program": "dft", "known_error": "On alloys and other crystals with few anions or none in our tests, it missed measured formation enthalpies by 0.05 eV per atom and volumes by 1.5% on average. Its competing phases and elements may have used any of our builds. Put on one zero, their energies agreed within 0.13 meV per atom in nine of ten, but about one magnetic run in fifty ended in another state."}, "notes": ["A learned potential took the relaxation's first steps, and DFT finished it. No distortion of lower symmetry was looked for, except any that an order of spins or orbitals brings, so the crystal may be unstable against one.", "The values with spin–orbit coupling rest on a further run, with no atom moved. All the others leave it out.", "The hull is built from a list of measured and predicted phases of these elements, in the same method. Most of those were relaxed by a learned potential and then loosely by DFT, which in a few left the potential's cell as it was.", "In our tests the cohesive energies of 22 transition metals missed by 0.4 eV per atom on average, and a compound carries its elements' errors in proportion.", "The states at the Fermi level are averaged over about 0.1 eV.", "A label such as Ru1 counts that element's sites, in the structure's order.", "Our list of phases has no other structure of this formula, so none was compared."], "values": {"formation_energy_eV_per_atom": -0.599, "energy_above_hull_meV_per_atom": 0, "cohesive_energy_eV_per_atom": 6.4, "band_gap_eV": 0.0, "states_at_fermi_level_per_eV_per_atom": 0.69, "unenhanced_sommerfeld_coefficient_mJ_per_K2_per_mol_of_atoms": 1.62, "density_g_per_cm3": 11.98, "volume_Å3_per_atom": 13.15, "magnetic_order": "none", "formation_energy_with_spin_orbit_eV_per_atom": -0.601, "band_gap_with_spin_orbit_eV": 0.0, "states_at_fermi_level_with_spin_orbit_per_eV_per_atom": 0.7, "dimensions_of_bonding": 3, "is_polar": false, "nearest_neighbours_Å": {"Ru–B": 2.19, "Ru–Zn": 2.6, "Hf–B": 2.61}, "neighbours": {"Hf": "3 B (1 at 2.61 and 2 at 2.82 Å), 10 Ru (2 at 2.76, 4 at 2.83 and 4 at 2.93 Å) and 2 Hf at 3.07 Å", "Ru1": "4 B at 2.25 Å, 6 Ru (4 at 2.72 and 2 at 3.07 Å) and 4 Hf at 2.76 Å", "Ru2": "2 B at 2.19 Å (89° apart), 2 Zn at 2.60 Å, 6 Ru at 2.72 to 3.07 Å and 4 Hf (2 at 2.83 and 2 at 2.93 Å)", "Zn": "8 Ru at 2.60 Å [cube]", "B": "6 Ru (4 at 2.19 and 2 at 2.25 Å) and 3 Hf (1 at 2.61 and 2 at 2.82 Å)"}, "shortest_distances_of_other_pairs_Å": {"Zn–Zn": 3.07, "Hf–Zn": 3.42}, "lowest_mixture_of_other_formulas": [{"formula": "Hf3Ru5B2", "space_group": "P4/mbm", "share_of_atoms": 0.5, "formation_energy_eV_per_atom": -0.73, "structure_is_by_analogy": true}, {"formula": "Hf2Ru5B4", "space_group": "Pbam", "share_of_atoms": 0.275, "formation_energy_eV_per_atom": -0.624, "structure_is_by_analogy": true}, {"formula": "RuZn3", "space_group": "I4/mmm", "share_of_atoms": 0.133, "formation_energy_eV_per_atom": -0.175, "structure_is_from": "the Materials Project"}, {"formula": "Ru", "share_of_atoms": 0.092}], "energy_above_that_mixture_meV_per_atom": -39}, "structure": {"cell": {"a": 9.263, "c": 3.066}, "sites": [["Hf", "4g", 0.1754, 0.6754, 0], ["Ru", "2c", 0, 0.5, 0.5], ["Ru", "8j", 0.0714, 0.2149, 0.5], ["Zn", "2a", 0, 0, 0], ["B", "4g", 0.3746, 0.8746, 0]], "relaxed_in": "r²SCAN", "before_relaxation": {"source": "a calculated one from the Alexandria database", "space_group": "P4/mbm", "cell": {"a": 9.324, "c": 3.095}, "sites": [["Hf", "4g", 0.1755, 0.6755, 0], ["Ru", "2c", 0, 0.5, 0.5], ["Ru", "8j", 0.0717, 0.2156, 0.5], ["Zn", "2a", 0, 0, 0], ["B", "4g", 0.3744, 0.8744, 0]]}}, "notes_on_the_results": {"notes": ["The formation energy is relative to hcp Hf, hcp Ru, hcp Zn and α-rhombohedral B.", "The relaxed crystal is itself among the listed phases, one from Alexandria.", "No lower state came from starting with parallel or opposed spins."]}, "run_times": {"relaxation_and_ground_state": ["The learned potential PET-MAD, first guess at the structure, which DFT may not use (20 atoms): 18 s on 4 vCPUs (AMD EPYC).", "r²SCAN single point, 7 runs (20 atoms): from 21 s (144 k-points, light settings) to 51 s (126 k-points, spin-polarised, light settings) on 4 vCPUs (Intel Xeon), summing to 4.2 min.", "r²SCAN single point, 6 runs: from 17 s (20 atoms, 126 k-points, spin-polarised, light settings) to 38 s (40 atoms, 72 k-points, spin-polarised, light settings) on 16 vCPUs (Intel Xeon), summing to 2.5 min.", "r²SCAN relaxation, 2 runs (20 atoms): 11 s (144 k-points, 5 steps) and 16 s (324 k-points, 4 steps) on 16 vCPUs (Intel Xeon).", "r²SCAN single point with band energies (20 atoms, 162 k-points, bands at 114 k-points): 23 s on 16 vCPUs (Intel Xeon).", "r²SCAN single point with density of states (20 atoms, 108 k-points, 864-point k-mesh for the density of states): 23 s on 16 vCPUs (Intel Xeon).", "r²SCAN+SOC single point with density of states (20 atoms, 108 k-points, 864-point k-mesh for the density of states): 1.7 min on 16 vCPUs (Intel Xeon).", "Together these used 1.7 vCPU-hours."]}}